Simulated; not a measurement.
{"formula": "Sc5Ir2In4", "space_group": "Pbam", "property": "electric field gradients and quadrupole couplings", "method": {"name": "r²SCAN", "program": "dft", "known_error": "These runs use's own PAW data, which differ from the ground state's."}, "notes": ["The gradients are for atoms at rest. Vzz is the tensor's principal value of largest size. A coupling is the size of eQVzz/h, for the isotope's tabulated quadrupole moment Q (Stone, IAEA, INDC(NDS)-0833, 2021). A site's number counts its element's sites in the structure's order.", "Spin–orbit coupling is left out, which can move the gradients at and beside Ir and In. In our tests it moved some heavy elements' by next to nothing, and Bi's in Bi₂Se₃ by over half."], "values": {"sites": {"Sc1": {"Vzz_1e21_V_per_m2": -0.75, "asymmetry": 0.27, "isotope": "45Sc", "quadrupole_coupling_size_MHz": 4.01, "highest_NQR_line_MHz": 0.853}, "Sc2": {"Vzz_1e21_V_per_m2": 2.57, "asymmetry": 0.36, "isotope": "45Sc", "quadrupole_coupling_size_MHz": 13.7, "highest_NQR_line_MHz": 2.9}, "Sc3": {"Vzz_1e21_V_per_m2": 5.86, "asymmetry": 0.18, "isotope": "45Sc", "quadrupole_coupling_size_MHz": 31.2, "highest_NQR_line_MHz": 6.66}, "Ir": {"Vzz_1e21_V_per_m2": 24.1, "asymmetry": 0.61, "Vzz_axis": "along c", "isotope": "191Ir", "quadrupole_coupling_size_MHz": 476, "highest_NQR_line_MHz": 252}, "In1": {"Vzz_1e21_V_per_m2": -10.9, "asymmetry": 0.37, "isotope": "115In", "quadrupole_coupling_size_MHz": 203, "highest_NQR_line_MHz": 33.4}, "In2": {"Vzz_1e21_V_per_m2": -10.9, "asymmetry": 0.36, "isotope": "115In", "quadrupole_coupling_size_MHz": 204, "highest_NQR_line_MHz": 33.7}}}, "structure": {"cell": {"a": 7.759, "b": 17.701, "c": 3.28}, "sites": [["Sc", "2a", 0, 0, 0], ["Sc", "4g", 0.1243, 0.4155, 0], ["Sc", "4g", 0.2484, 0.7224, 0], ["Ir", "4h", 0.0336, 0.3056, 0.5], ["In", "4h", 0.0693, 0.8513, 0.5], ["In", "4h", 0.2053, 0.568, 0.5]], "relaxed_in": "r²SCAN", "starting_structure": "a guess, made by putting other elements into another crystal's structure, and relaxing or resizing it with learned potentials"}, "ground_state": {"method": "r²SCAN", "program": "dft", "energy_above_hull_meV_per_atom": 0, "magnetic_order": "none"}, "notes_on_the_results": {"notes": ["By Löwdin's projections in the DFT code, Ir's d orbitals hold 8.12 electrons, and dxy + dx²−y² − (dxz + dyz)/2 − dz² is +0.09, with z along the axis of Vzz. These counts move charge from anions to cations, so they compare only between sites with like neighbours, and to about 0.03 electron. A positive imbalance makes Vzz more positive, but uneven p orbitals, which aren't counted, often outweigh it.", "The gradient at Ir is less sure than the known error says.", "At Sc1, Sc2, Sc3, In1 and In2, a coarser mesh of k-points may change the gradient by up to a quarter, or by 0.04 × 10²¹ V/m² where it is small."]}, "run_times": {"this_property": ["r²SCAN single point with electric field gradients (22 atoms, 420 k-points): 3.9 min on 4 vCPUs (Intel Xeon).", "r²SCAN single point with electric field gradients on a coarser k-mesh as a check (22 atoms, 200 k-points): 2.8 min on 4 vCPUs (Intel Xeon).", "r²SCAN single point (22 atoms, 200 k-points): 67 s on 16 vCPUs (Intel Xeon).", "Together these used 44 vCPU-minutes."]}}